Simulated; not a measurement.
{"formula": "Cu2HfSeS2", "space_group": "C2/m", "property": "band gap", "method": {"name": "HSE06, without phonons or spin–orbit coupling, but for the values that name the coupling", "program": "dft", "known_error": "In our tests on nine compounds of Cu with an early transition metal, HSE06 was usually too wide, by 0.3 eV on average, and in two such oxides of Ag it was within 0.25."}, "notes": ["The change that spin–orbit coupling makes to the gap is from HSE06 made self-consistent with it.", "Coordinates of k are in the reciprocal axes of the conventional cell."], "structure": {"cell": {"a": 18.673, "b": 3.763, "c": 6.684, "beta": 97.37}, "sites": [["Cu", "4i", 0.0465, 0, 0.1638], ["Cu", "4i", 0.297, 0, 0.5253], ["Hf", "4i", 0.3467, 0, 0.9536], ["Se", "4i", 0.0851, 0, 0.8224], ["S", "4i", 0.2439, 0, 0.211], ["S", "4i", 0.4124, 0, 0.663]], "relaxed_in": "r²SCAN", "starting_structure": "a calculated one from the Open Quantum Materials Database"}, "values": {"band_gap_eV": 1.49, "gap_type": "indirect", "valence_top_at": "Γ", "conduction_bottom_at": "zone-boundary point k = (0, 0, 0.5)", "least_direct_gap_eV": 1.56, "least_direct_gap_at": "zone-boundary point k = (0, 0, 0.5)", "band_gap_with_spin_orbit_eV": 1.47, "least_direct_gap_with_spin_orbit_eV": 1.56}, "ground_state": {"method": "r²SCAN", "program": "dft", "energy_above_hull_meV_per_atom": 24, "band_gap_eV": 0.77, "band_gap_with_spin_orbit_eV": 0.77, "magnetic_order": "none"}, "run_times": {"this_property": ["HSE06 single point with band energies, 2 runs (12 atoms): 21 s (25 k-points, bands at 1 k-point) and 89 s (80 k-points, bands at 6 k-points) on 16 vCPUs (Intel Xeon).", "HSE06+SOC single point with band energies (12 atoms, 25 k-points, bands at 1 k-point): 2.1 min on 32 vCPUs (Intel Xeon).", "Together these used 98 vCPU-minutes."]}}